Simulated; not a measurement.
{"formula": "ZrTi2Te4", "space_group": "C2/m", "property": "orbital make-up of the electronic states", "method": {"name": "r²SCAN+rVV10, with Löwdin's projections of the states", "program": "our DFT code", "known_error": "In our tests on 61 crystals, our DFT code and VASP agreed within 0.05 eV on a centre and 1 point on a share nine times in ten, but another choice of orbitals often changes a share by 10 to 60% of itself, and typically moves a centre by 0.1 eV, or by 0.3 for an early metal's d and 0.7 for a metal's p."}, "notes": ["Our DFT code projects the states on free atoms' orbitals, made orthogonal by Löwdin's method, and our own script averages over energy, so counts and shares are approximate.", "A shell's centre is the mean energy of the middle 80% of its filled states, over all its element's atoms, and its marks are the means around their 10% and 90% points. Its count includes its share of the bonds, so a formally empty shell has one too.", "Energies are from the Fermi level, and states are counted down to −17 eV. A shell may have gaps between its marks, so its centre is a mean and needn't be a level. Weight in a distant band can pull a mark far out, and the centre too.", "Densities of states are of both spins, and are converged to about 5%, except beside narrow peaks and in dips. Those at the Fermi level are averaged over about 0.1 eV, so beside a steep edge they take in its tail.", "The rest of the states lies in shells that aren't named, such as most elements' outer s, or in no orbital, as between the atoms. Most metals' empty p shells aren't projected on, so their neighbours' counts and shares take in part of that weight.", "These states are calculated without spin–orbit coupling, which would split Te 5p.", "The remaining notes are on the crystal's structure and ground state.", "r²SCAN+rVV10 can give a metal moments that are too large, or that the real one lacks, and can choose the wrong order."], "values": {"filled_shells": {"Zr 4d": {"electrons_per_atom": 3.1, "centre_eV": -2.89, "lower_mark_eV": null, "upper_mark_eV": -0.4}, "Ti 3d": {"electrons_per_atom": 2.9, "centre_eV": -2.03, "lower_mark_eV": -5.4, "upper_mark_eV": -0.3}, "Te 5s": {"electrons_per_atom": 1.8, "centre_eV": -12.0, "lower_mark_eV": -12.8, "upper_mark_eV": -10.0}, "Te 5p": {"electrons_per_atom": 4.5, "centre_eV": -3.68, "lower_mark_eV": -5.5, "upper_mark_eV": -2.1}}, "states_at_the_fermi_level_per_eV_per_atom": 0.45, "mean_states_per_eV_per_atom_in_ranges_from_the_fermi_level": {"−1.5 to 0 eV": 0.4, "−0.3 to 0 eV": 0.37, "0 to 0.3 eV": 0.74, "0 to 1.5 eV": 1.08}, "shares_at_the_fermi_level_percent": {"Ti 3d": 56, "Zr 4d": 29, "Te 5p": 9, "Te 5s": 1, "the rest": 5}, "states_at_the_fermi_level_per_eV_per_atom_of_its_element": {"Zr 4d": 0.91, "Ti 3d": 0.88, "Te 5s": 0.006, "Te 5p": 0.073}}, "structure": {"cell": {"a": 14.716, "b": 3.922, "c": 7.135, "beta": 119}, "sites": [["Zr", "2a", 0, 0, 0], ["Ti", "4i", 0.2458, 0, 0.2934], ["Te", "4i", 0.1136, 0, 0.4624], ["Te", "4i", 0.3611, 0, 0.0367]], "relaxed_in": "r²SCAN+rVV10", "starting_structure": "a calculated one from the Alexandria database"}, "ground_state": {"method": "r²SCAN+rVV10", "program": "our DFT code", "energy_above_hull_meV_per_atom": 21, "magnetic_order": "ferromagnetic"}, "notes_on_the_results": {"notes": ["Part of Zr 4d lies far down, among the s bands, which pull its lower mark down to −7.6 eV, so that isn't given as a value.", "Within 1.5 eV of the Fermi level the density of states, per eV and atom and averaged over about 0.1 eV, is highest (1.32) at +0.45 eV. Within 1.5 eV of the Fermi level it is lowest (0.096) at −1.40 eV."]}, "run_times": {"this_property": ["Our DFT code, r²SCAN+rVV10 single point with density of states (7 atoms, 600 k-points, 3,564-point k-mesh for the density of states, spin-polarised): 2.1 min on 16 vCPUs (AMD EPYC)."]}}